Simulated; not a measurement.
{"property": "core-level binding energies and their shifts (XPS)", "surface": "bare Ta(110)", "species": "SiF4 (silicon tetrafluoride), after a reaction on the surface. It is split into F3Si (bonded to the surface's Ta) and F (bonded to the surface's Ta). Within the adsorbate 1 Si–F bond opened.", "structure_from": "r²SCAN+rVV10 in our DFT code relaxed it, after a search with a learned potential. That search was for the whole adsorbate and met this product on the way, so other products may lie lower, and the barrier to it wasn't calculated. In that functional it lies at -2.19 eV from the clean slab and the free adsorbate.", "series": ["Core levels of the products of the adsorption of the compounds SiX4 on bare Ta(110), changing the ligands", "Core levels of the products of the adsorption of SiF4 on the close-packed faces of bare metals, changing the metal"], "slab": "The slab was cut from the bulk crystal, with 4 atomic layers. The lowest 2 are held at the bulk's places. Here its cell has 64 Ta, Si and 4 F in all, on 1.23 nm², which makes 0.81 of the added species per nm².", "definition": "A binding energy is the energy that takes one electron out of that atom's core shell, with the other electrons relaxed and the nuclei held, as in the main line of an X-ray photoelectron spectrum (XPS). It counts from the Fermi level. For a shift from a gas, the clean face's work function is added. A shift is this line less the other, so that a positive one is a higher binding energy. Its initial-state part is the change in the depth of the shell's Kohn–Sham level without a hole, and its final-state part is the rest, which is negative where the hole is better screened. Satellites, multiplets and vibrations are left out.", "method": "Plane-wave PAW DFT in VASP 6.6.1, in r²SCAN, RPBE and PBEsol, all on that one structure, with a cutoff of 450 eV, real-space projectors, Gaussian smearing of 0.15 eV, a shifted 3×3 mesh, and the Coulomb kernel cut off across the vacuum. The PAW files are Ta_pv, Si_GW and F. Each energy is the difference of two self-consistent total energies, with and without the hole (ΔSCF). The hole is spherical and has no spin, and the rest of the core is frozen. The runs have no spin. The electron goes to the Fermi level. Our own classical correction, for a charge and its mirror image with the calculated dipole, takes out the repulsion of the hole's periodic images. Charges are Bader's, from critic2, and count the hole's own. They're only a rough guide to a shift, since a hole makes its atom's basin swell, and the border between two atoms of one element moves easily. So a species' gain of Bader electrons overstates what the hole draws from the slab, most of all where its atom is bonded to the surface. A bond here is a distance within about 0.4 Å of the sum of two covalent radii.", "scale": "The calculation gives only differences, so each functional is made to match one measured line of each element, which no shift depends on: Si 2p3/2 at 107.1 eV in SiH4 gas (our estimate from the 107.3 eV that Ozaki et al., 2016 give for Si 2p, which we take for the doublet's centre); F 1s at 694.31 eV in HF gas (as given by Beach, 1985); Ta 4f7/2 at 21.6 eV from the Fermi level in tantalum (as given by the X-Ray Data Booklet).", "known_errors": "Our lab check was on faces of metals, clean and with atoms or small molecules. r²SCAN missed 19 measured shifts of the substrate's own top atoms by 0.07 eV on average, or 20% of their mean size (RPBE by 0.06 eV and PBEsol by 0.06 eV), and by 0.1 at most, and had the right sign in 15 of the 15 of 0.2 eV or more. It missed 34 binding energies by 0.20 eV on average, or 0.05% (RPBE by 0.26 eV and PBEsol by 0.27 eV), and by 0.7 at most. In a change of those from one species or surface to another it missed by 0.29 eV, or 23% of the changes' mean size. That met our own marks. It had no case like this one, with such a species on this sort of substrate, so these values' errors may be larger. On the molecules by which we chose the PAW files, r²SCAN's shifts differed on average from those of all-electron PySCF, whose whole core relaxes, by 0.18 eV for Si (7%; 6 molecules; 0.11 eV in the final-state part alone), 0.03 eV for F (3%; 8 molecules; 0.01 eV in the final-state part alone) and 0.19 eV for Ta (6%; 3 molecules; 0.07 eV in the final-state part alone). In tests on Al, Cu or Ru, a line moved by 0.02 eV on average and 0.07 at most with the holes twice as far apart, at the same coverage (6 holes, in PBEsol); by 0.01 eV on average and 0.02 at most with a finer k-mesh (6 holes, in PBEsol); by 0.04 eV on average and 0.14 at most with a cutoff of 600 eV and exact projectors (6 holes, in r²SCAN). At the top of a tall species the holes' distance moved one by 0.11 eV. No thicker slab of a metal was tested. No shift of a surface species from a free molecule was checked against measurements, and such a one also has the error of the face's vacuum level. The lines are for this coverage, and include the field of the species in the other cells. In three PBEsol tests outside metals, a quarter of the coverage moved a line by 0.14 to 0.37 eV, or 14 to 27% of the species' change to the vacuum level. A line also depends on its structure: bonds 0.02 Å shorter moved one molecule's Hf 4f by 0.22 eV.", "substrate": {"about": "Its own lines are of a hole in a supercell of 64 atoms of the bulk crystal, at the slab's calculated lattice. The scales' crystals have lattices of their own, so even a pure metal's line can differ a little from the one that sets its scale.", "binding_energy_eV": {"Ta 4f7/2": {"r²SCAN": 21.57, "RPBE": 21.57, "PBEsol": 21.57}}, "clean_face's_work_function_eV": {"r²SCAN": 4.89, "RPBE": 4.66, "PBEsol": 4.88}, "work_function_with_the_species_in_r²SCAN_eV": 5.02}, "lines": [{"line": "Si 2p3/2", "atom": "Si1", "which_is": "Si in F3Si, bonded to 3 F, and to Ta of the surface", "atoms_like_it_with_itself": 1, "bond_lengths_ang": {"F": [1.58, 1.7, 1.71], "surface Ta": [2.54]}, "height_over_the_clean_face's_outermost_heavy_atom_ang": 2.2, "binding_energy_eV": {"r²SCAN": 101.74, "RPBE": 101.69, "PBEsol": 101.69}, "shifts": [{"from": "free SiF4's Si bonded to 4 F", "eV": {"r²SCAN": -5.25, "RPBE": -5.2, "PBEsol": -5.02}, "initial-state_part_in_r²SCAN_eV": -0.93, "final-state_part_in_r²SCAN_eV": -4.32}], "in_r²SCAN": {"bader_charge_without_and_with_the_hole_e": [1.68, 1.51], "species'_gain_of_bader_electrons_with_the_hole": 0.96, "correction_for_the_hole's_images_already_included_eV": 0.0}}, {"line": "F 1s", "atom": "F2", "which_is": "F, bonded to 3 Ta of the surface", "atoms_like_it_with_itself": 1, "bond_lengths_ang": {"surface Ta": [2.22, 2.23, 2.25]}, "height_over_the_clean_face's_outermost_heavy_atom_ang": 1.4, "binding_energy_eV": {"r²SCAN": 685.39, "RPBE": 685.33, "PBEsol": 685.45}, "shifts": [{"from": "free SiF4's F bonded to Si", "eV": {"r²SCAN": -4.29, "RPBE": -4.35, "PBEsol": -4.2}, "initial-state_part_in_r²SCAN_eV": 0.34, "final-state_part_in_r²SCAN_eV": -4.63}], "in_r²SCAN": {"bader_charge_without_and_with_the_hole_e": [-0.79, -0.1], "species'_gain_of_bader_electrons_with_the_hole": 0.34, "correction_for_the_hole's_images_already_included_eV": 0.0}}, {"line": "F 1s", "atom": "F3", "which_is": "F in F3Si, bonded to Si, and to Ta of the surface", "atoms_like_it_with_itself": 2, "bond_lengths_ang": {"Si": [1.7], "surface Ta": [2.26]}, "height_over_the_clean_face's_outermost_heavy_atom_ang": 2.4, "binding_energy_eV": {"r²SCAN": 685.87, "RPBE": 685.78, "PBEsol": 685.87}, "shifts": [{"from": "free SiF4's F bonded to Si", "eV": {"r²SCAN": -3.81, "RPBE": -3.91, "PBEsol": -3.78}, "initial-state_part_in_r²SCAN_eV": 0.09, "final-state_part_in_r²SCAN_eV": -3.9}], "in_r²SCAN": {"bader_charge_without_and_with_the_hole_e": [-0.87, -0.12], "species'_gain_of_bader_electrons_with_the_hole": 0.55, "range_of_the_like_atoms'_initial-state_shifts_from_this_one_eV": [0.0, 0.24], "correction_for_the_hole's_images_already_included_eV": -0.01}}, {"line": "F 1s", "atom": "F4", "which_is": "F in F3Si, bonded to Si", "atoms_like_it_with_itself": 1, "bond_lengths_ang": {"Si": [1.58]}, "height_over_the_clean_face's_outermost_heavy_atom_ang": 3.7, "binding_energy_eV": {"r²SCAN": 685.92, "RPBE": 685.87, "PBEsol": 685.91}, "shifts": [{"from": "free SiF4's F bonded to Si", "eV": {"r²SCAN": -3.76, "RPBE": -3.82, "PBEsol": -3.74}, "initial-state_part_in_r²SCAN_eV": -0.8, "final-state_part_in_r²SCAN_eV": -2.96}], "in_r²SCAN": {"bader_charge_without_and_with_the_hole_e": [-0.84, -0.06], "species'_gain_of_bader_electrons_with_the_hole": 0.67, "correction_for_the_hole's_images_already_included_eV": -0.08}}, {"line": "Ta 4f7/2", "atom": "Ta5", "which_is": "surface Ta bonded to 10 Ta, and to F of the species", "atoms_like_it_with_itself": 5, "bond_lengths_ang": {"Ta": "2.79 to 3.35", "species F": [2.23]}, "height_over_the_clean_face's_outermost_heavy_atom_ang": 0.0, "binding_energy_eV": {"r²SCAN": 22.22, "RPBE": 22.18, "PBEsol": 22.19}, "shifts": [{"from": "the substrate's own line", "eV": {"r²SCAN": 0.65, "RPBE": 0.61, "PBEsol": 0.62}, "initial-state_part_in_r²SCAN_eV": 0.79, "final-state_part_in_r²SCAN_eV": -0.14}], "in_r²SCAN": {"bader_charge_without_and_with_the_hole_e": [0.12, -0.53], "range_of_the_like_atoms'_initial-state_shifts_from_this_one_eV": [-0.14, 0.12], "correction_for_the_hole's_images_already_included_eV": 0.0}}, {"line": "Ta 4f7/2", "atom": "Ta6", "which_is": "surface Ta bonded to 10 Ta, and to Si of the species", "atoms_like_it_with_itself": 1, "bond_lengths_ang": {"Ta": "2.78 to 3.42", "species Si": [2.54]}, "height_over_the_clean_face's_outermost_heavy_atom_ang": 0.0, "binding_energy_eV": {"r²SCAN": 21.65, "RPBE": 21.64, "PBEsol": 21.64}, "shifts": [{"from": "the substrate's own line", "eV": {"r²SCAN": 0.08, "RPBE": 0.08, "PBEsol": 0.08}, "initial-state_part_in_r²SCAN_eV": 0.09, "final-state_part_in_r²SCAN_eV": -0.01}], "in_r²SCAN": {"bader_charge_without_and_with_the_hole_e": [0.05, -0.74], "correction_for_the_hole's_images_already_included_eV": 0.0}}], "agreement_of_the_functionals": {"shifts_whose_sign_they_agree_on": 5, "shifts_whose_sign_they_disagree_on": 0, "other_shifts_within_0.1_eV_of_zero_in_one_or_more": 1, "their_mean_span": "0.11 eV, or 4% of the shifts' mean size"}, "clean_face's_top_atoms'_binding_energies_in_r²SCAN_eV": ["Ta bonded to 10 Ta, 0.0 Å deep: 21.91", "Ta bonded to 14 Ta, 2.2 Å deep: 21.58"], "structure": {"about": "In Å, with z along the outward normal. The atoms with lines are numbered, and the rest of the species and the slab's nearest atoms follow.", "cell_ang": [[11.41, 0.0, 0.0], [-3.803, 10.757, 0.0], [0.0, 0.0, 21.0]], "atoms": ["Si1 0.00 0.00 0.00", "F2 3.94 -0.19 -0.80", "F3 -1.00 1.36 0.21", "F4 0.01 -0.55 1.49", "Ta5 4.36 1.54 -2.13", "Ta6 -0.41 -1.21 -2.20", "F 1.42 0.96 0.05", "Ta 2.47 -1.22 -2.10", "Ta 1.48 1.65 -2.09", "Ta 5.40 -1.22 -2.16", "Ta -1.40 1.57 -2.01", "Ta 0.56 0.22 -4.39", "Ta 3.40 0.19 -4.37", "Ta -1.36 -2.53 -4.46", "Ta 0.58 -3.83 -2.15", "Ta 5.31 2.88 -4.42", "Ta 3.40 4.20 -2.17", "Ta -3.23 -1.18 -2.15", "Ta 7.20 1.54 -2.21", "Ta 1.51 -2.49 -4.40", "Ta -2.29 0.19 -4.39", "Ta -2.26 -3.85 -2.16", "Ta 2.47 2.89 -4.43", "Ta 6.26 0.18 -4.41", "Ta 6.22 4.23 -2.18"]}, "run_times": ["the ground state of a slab in VASP, in PBEsol and then RPBE and then r²SCAN (69 atoms): 1,627 s on 16 vCPUs (Intel Xeon).", "a core hole of a slab in VASP, in PBEsol and then RPBE and then r²SCAN, 6 runs (69 atoms): 1,692 to 3,084 s each on 16 vCPUs (AMD EPYC)."]}